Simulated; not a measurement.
{"formula": "RuIr4Ga5", "space_group": "P4/mmm", "property": "Bader charges", "method": {"name": "r²SCAN, with Bader's analysis of the density", "program": "our DFT code", "known_error": "In our tests on over 100 crystals, our DFT code's and VASP's mean charges of an element differed by 0.01 e in the median, and by about 0.3 e at most, in perchlorates, where our DFT code's match a calculation with all the electrons."}, "notes": ["Sites are numbered by element in the order of the structure's list, and are given only where an element's atoms differ by 0.05 e or more.", "A Bader charge is not an oxidation state: in a salt it's usually smaller, and in an alloy it also counts how the atoms share the space.", "Our own script averages the atoms' charges, and gives any maximum of the density on a bond between two like atoms of a non-metal or metalloid to those atoms.", "Electrons between the atoms, as in an electride, count as an atom's unless the density has a maximum there.", "The values leave out spin–orbit coupling."], "values": {"mean_charges_e": {"Ru": -0.6, "Ir": -0.89, "Ga": 0.83}, "charges_of_unlike_sites_e": {"Ga1": 0.89, "Ga2": 0.74, "Ga3": 0.9}, "mean_basin_volumes_Å3": {"Ru": 15.8, "Ir": 18.0, "Ga": 9.9}}, "structure": {"cell": {"a": 3.019, "c": 15.07}, "sites": [["Ru", "1a", 0, 0, 0], ["Ir", "2g", 0, 0, 0.2], ["Ir", "2g", 0, 0, 0.4], ["Ga", "1d", 0.5, 0.5, 0.5], ["Ga", "2h", 0.5, 0.5, 0.0945], ["Ga", "2h", 0.5, 0.5, 0.2975]], "relaxed_in": "r²SCAN", "starting_structure": "a calculated one from the Alexandria database"}, "ground_state": {"method": "r²SCAN", "program": "our DFT code", "energy_above_hull_meV_per_atom": 19, "magnetic_order": "none"}, "run_times": {"this_property": ["Our DFT code, r²SCAN single point with Bader charges (10 atoms, 676 k-points): 28 s on 4 vCPUs (AMD EPYC)."]}}